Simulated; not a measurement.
{"formula": "VMn5Al4", "space_group": "P4/mmm", "property": "magnetic moments under pressure", "method": {"name": "r²SCAN, from cells of slightly less and more volume with the shape and atoms relaxed, at 0 K", "program": "dft", "known_error": "In our tests of r²SCAN on three strongly magnetic metals, the net moment's fall with pressure was within 12% of the measured one in two of them, but three times too small in YFe₂, and in 29 crystals whose d ln m/d ln V was 1 or more, another meta-GGA found no magnetic order in half, and typically differed by a factor of two in the rest."}, "notes": ["r²SCAN can give V, Cr or Mn moments that are too large, or that the real metal lacks, and may then make it far too soft. In one test, on ten metals in which a third or more of the atoms were of those elements and had at least 1 μB, three bulk moduli were 24 to 43% below the measured ones, and the rest within 18%.", "The remaining notes are on the crystal's structure and ground state.", "r²SCAN can give a metal moments that are too large, or that the real one lacks, and can choose the wrong order.", "r²SCAN's large moments on Mn made several metals' volumes over 5% too large in our tests."], "values": {"log_moment_slope_with_log_volume": 1.01, "hydrostatic_bulk_modulus_GPa": 91.4}, "structure": {"cell": {"a": 3.071, "c": 14.857}, "sites": [["V", "1a", 0, 0, 0], ["Mn", "1d", 0.5, 0.5, 0.5], ["Mn", "2h", 0.5, 0.5, 0.0958], ["Mn", "2h", 0.5, 0.5, 0.3001], ["Al", "2g", 0, 0, 0.198], ["Al", "2g", 0, 0, 0.4001]], "relaxed_in": "r²SCAN", "starting_structure": "a calculated one from the Alexandria database"}, "ground_state": {"method": "r²SCAN", "program": "dft", "energy_above_hull_meV_per_atom": 51, "magnetic_order": "ferrimagnetic"}, "notes_on_the_results": {"notes": ["With 2% less and more volume (steps of 0.02 in ln V), and the shape and atoms relaxed, in the same magnetic order, the pressure changes by +1.83 and −1.82 GPa, which is a bulk modulus of 91.4 GPa. Each 1% of volume changes a by 0.32% and c by 0.36%.", "The integral of the spin density's size, which is 2.03 μB per atom, changes by −2.16% when squeezed and by +1.88% when stretched, so d ln m/d ln V is 1.01. The net moment changes by −0.307 and +0.250 μB per formula unit."]}, "run_times": {"this_property": ["r²SCAN relaxation in a fixed cell, 5 runs (10 atoms, 676 k-points, spin-polarised): from 16 s to 22 s (both of those: 3 steps) on 16 vCPUs (AMD EPYC), summing to 95 s."]}}